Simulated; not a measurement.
{"formula": "Pd2ZrAl", "space_group": "Fm-3m", "property": "cell", "units": {"volume": "Å³ per atom", "a": "Å"}, "notes": ["A calculated cell leaves out zero-point and thermal expansion, unless its method names them.", "The starting structure is a calculated one from the Materials Project, with 4 atoms in the primitive cell.", "A method without structure_from relaxed the crystal itself. Its time sums all of its runs on this crystal, with any search of magnetic orders. A method with structure_from starts from that ground state, whose runs its time leaves out, and so does one with relaxed_again_from, which then relaxes the crystal by its own method. Runs on elements and free atoms, which many crystals share, are mostly left out too. Machines differ, so like runs' times can differ severalfold. K-points are counted before symmetry."], "calculated": {"learned potentials": [{"method": "MACE-MPA-0 (a learned potential that was trained on PBE), at its own relaxed structure and not DFT's", "program": "UPET 0.3.1; MACE 0.3.16; ASE 3.30", "calculation": "a look by learned potentials", "values": {"volume": 16.96}, "vCPU_hours": 0.58, "longest_run": "The learned potentials MACE-MPA-0, PET-MAD, PET-OMat and PET-OMATPES, relaxation in each (34 atoms): 37 s on 4 vCPUs (AMD EPYC)", "time_is_shared_with": ["PET-MAD", "PET-OMATPES", "PET-OMat"]}, {"method": "PET-MAD (a learned potential that was trained on r²SCAN), at its own relaxed structure and not DFT's", "program": "UPET 0.3.1; MACE 0.3.16; ASE 3.30", "calculation": "a look by learned potentials", "values": {"volume": 16.57}, "vCPU_hours": 0.58, "longest_run": "The learned potentials MACE-MPA-0, PET-MAD, PET-OMat and PET-OMATPES, relaxation in each (34 atoms): 37 s on 4 vCPUs (AMD EPYC)", "time_is_shared_with": ["PET-OMATPES", "PET-OMat", "MACE-MPA-0"]}, {"method": "PET-OMat (a learned potential that was trained on PBE), at its own relaxed structure and not DFT's", "program": "UPET 0.3.1; MACE 0.3.16; ASE 3.30", "calculation": "a look by learned potentials", "values": {"volume": 16.84}, "vCPU_hours": 0.58, "longest_run": "The learned potentials MACE-MPA-0, PET-MAD, PET-OMat and PET-OMATPES, relaxation in each (34 atoms): 37 s on 4 vCPUs (AMD EPYC)", "time_is_shared_with": ["PET-MAD", "PET-OMATPES", "MACE-MPA-0"]}, {"method": "PET-OMATPES (a learned potential that was trained on r²SCAN), at its own relaxed structure and not DFT's", "program": "UPET 0.3.1; MACE 0.3.16; ASE 3.30", "calculation": "a look by learned potentials", "values": {"volume": 16.59}, "vCPU_hours": 0.58, "longest_run": "The learned potentials MACE-MPA-0, PET-MAD, PET-OMat and PET-OMATPES, relaxation in each (34 atoms): 37 s on 4 vCPUs (AMD EPYC)", "time_is_shared_with": ["PET-MAD", "PET-OMat", "MACE-MPA-0"]}], "the local density approximation": [{"method": "LDA", "program": "our DFT code", "values": {"volume": 15.87, "a": 6.332}, "vCPU_hours": 0.12, "longest_run": "Our DFT code, LDA single point (8 atoms, 256 k-points, spin-polarised, light settings): 20 s on 4 vCPUs (Intel Xeon)"}], "GGAs": [{"method": "AM05", "program": "VASP 6.6.1", "values": {"volume": 16.24, "a": 6.381}}, {"method": "BLYP", "program": "our DFT code", "values": {"volume": 17.59, "a": 6.554}, "vCPU_hours": 0.084, "longest_run": "Our DFT code, BLYP single point with band energies (4 atoms, 9×9×9 k-mesh, bands at 108 k-points): 16 s on 4 vCPUs (Intel Xeon)"}, {"method": "PBE", "program": "VASP 6.6.1", "values": {"volume": 16.86, "a": 6.461}}, {"method": "PBE", "program": "our DFT code", "values": {"volume": 16.86, "a": 6.461}, "vCPU_hours": 0.14, "longest_run": "Our DFT code, PBE relaxation (4 atoms, 15×15×15 k-mesh, 4 steps): 26 s on 4 vCPUs (Intel Xeon)"}, {"method": "PBEsol", "program": "our DFT code", "values": {"volume": 16.26, "a": 6.384}, "vCPU_hours": 0.1, "longest_run": "Our DFT code, PBEsol relaxation (4 atoms, 15×15×15 k-mesh, 4 steps): 26 s on 4 vCPUs (Intel Xeon)"}, {"method": "PBEsol", "program": "VASP 6.6.1", "values": {"volume": 16.27, "a": 6.385}}, {"method": "revPBE", "program": "our DFT code", "values": {"volume": 17.11, "a": 6.494}, "vCPU_hours": 0.12, "longest_run": "Our DFT code, revPBE single point (8 atoms, 256 k-points, spin-polarised, light settings): 21 s on 4 vCPUs (Intel Xeon)"}, {"method": "RPBE", "program": "our DFT code", "values": {"volume": 17.21, "a": 6.506}, "vCPU_hours": 0.082, "longest_run": "Our DFT code, RPBE single point with band energies (4 atoms, 9×9×9 k-mesh, bands at 108 k-points): 17 s on 4 vCPUs (Intel Xeon)"}], "GGAs with dispersion forces": [{"method": "BEEF-vdW", "program": "VASP 6.6.1", "values": {"volume": 17.07, "a": 6.488}}, {"method": "optB86b-vdW", "program": "VASP 6.6.1", "values": {"volume": 16.54, "a": 6.421}}, {"method": "optB88-vdW", "program": "VASP 6.6.1", "values": {"volume": 16.8, "a": 6.454}}, {"method": "PBE+D3", "program": "our DFT code", "values": {"volume": 16.26, "a": 6.384}, "vCPU_hours": 0.11, "longest_run": "Our DFT code, PBE+D3 single point (8 atoms, 256 k-points, spin-polarised, light settings): 25 s on 4 vCPUs (Intel Xeon)"}, {"method": "rev-vdW-DF2", "program": "VASP 6.6.1", "values": {"volume": 16.59, "a": 6.426}}, {"method": "revPBE+D3", "program": "our DFT code", "values": {"volume": 15.98, "a": 6.347}, "vCPU_hours": 0.11, "longest_run": "Our DFT code, revPBE+D3 single point (8 atoms, 256 k-points, spin-polarised, light settings): 23 s on 4 vCPUs (Intel Xeon)"}, {"method": "rVV10", "program": "VASP 6.6.1", "values": {"volume": 17.16, "a": 6.499}}, {"method": "vdW-DF-cx", "program": "VASP 6.6.1", "values": {"volume": 16.36, "a": 6.397}}, {"method": "vdW-DF2", "program": "VASP 6.6.1", "values": {"volume": 18.02, "a": 6.606}}, {"method": "vdW-DF3-opt2", "program": "VASP 6.6.1", "values": {"volume": 16.53, "a": 6.419}}], "meta-GGAs": [{"method": "LAK", "program": "VASP 6.6.1", "values": {"volume": 17.3, "a": 6.517}}, {"method": "MS2", "program": "VASP 6.6.1", "values": {"volume": 16.4, "a": 6.403}}, {"method": "OFR2", "program": "VASP 6.6.1", "values": {"volume": 16.36, "a": 6.396}}, {"method": "revTPSS", "program": "VASP 6.6.1", "values": {"volume": 16.35, "a": 6.396}}, {"method": "r²SCAN", "program": "our DFT code", "values": {"volume": 16.56, "a": 6.423}, "vCPU_hours": 0.079, "longest_run": "Our DFT code, r²SCAN relaxation (4 atoms, 15×15×15 k-mesh, 4 steps): 12 s on 4 vCPUs (AMD EPYC)"}, {"method": "r²SCAN", "program": "VASP 6.6.1", "values": {"volume": 16.56, "a": 6.423}}, {"method": "r²SCAN", "program": "ABINIT 10.8.3", "values": {"volume": 16.63, "a": 6.432}}, {"method": "r²SCAN+D3", "program": "our DFT code", "values": {"volume": 16.3, "a": 6.389}, "vCPU_hours": 0.11, "longest_run": "Our DFT code, r²SCAN+D3 relaxation (4 atoms, 15×15×15 k-mesh, 4 steps): 31 s on 4 vCPUs (Intel Xeon)"}, {"method": "r²SCAN+D4", "program": "our DFT code", "values": {"volume": 16.45, "a": 6.408}, "vCPU_hours": 0.081, "longest_run": "Our DFT code, r²SCAN+D4 single point (8 atoms, 256 k-points, spin-polarised, light settings): 30 s on 4 vCPUs (Intel Xeon)"}, {"method": "r²SCAN+rVV10", "program": "our DFT code", "values": {"volume": 16.41, "a": 6.404}, "vCPU_hours": 0.13, "longest_run": "Our DFT code, r²SCAN+rVV10 single point with band energies (4 atoms, 9×9×9 k-mesh, bands at 132 k-points): 17 s on 4 vCPUs (Intel Xeon)"}, {"method": "r²SCAN-L", "program": "VASP 6.6.1", "values": {"volume": 16.73, "a": 6.445}}, {"method": "SCAN", "program": "VASP 6.6.1", "values": {"volume": 16.36, "a": 6.397}}], "hybrid functionals": [{"method": "B3LYP", "program": "our DFT code", "values": {"volume": 17.14, "a": 6.497}, "vCPU_hours": 0.62, "longest_run": "Our DFT code, B3LYP relaxation (4 atoms, 7×7×7 k-mesh, 5 steps): 50 s on 16 vCPUs (AMD EPYC)"}, {"method": "HSE06", "program": "our DFT code", "values": {"volume": 16.53, "a": 6.418}, "vCPU_hours": 0.45, "longest_run": "Our DFT code, HSE06 relaxation (4 atoms, 7×7×7 k-mesh, 4 steps): 35 s on 16 vCPUs (AMD EPYC)"}, {"method": "HSE06", "program": "VASP 6.6.1", "values": {"volume": 16.58, "a": 6.426}}, {"method": "HSE06+D3", "program": "our DFT code", "values": {"volume": 15.77, "a": 6.319}, "vCPU_hours": 0.52, "longest_run": "Our DFT code, HSE06+D3 relaxation (4 atoms, 7×7×7 k-mesh, 5 steps): 39 s on 16 vCPUs (AMD EPYC)"}, {"method": "HSEsol", "program": "our DFT code", "values": {"volume": 16.15, "a": 6.37}, "vCPU_hours": 0.8, "longest_run": "Our DFT code, HSEsol single point (4 atoms, 7×7×7 k-mesh, spin-polarised): 71 s on 16 vCPUs (AMD EPYC)"}, {"method": "PBE0", "program": "our DFT code", "values": {"volume": 16.53, "a": 6.419}, "vCPU_hours": 0.81, "longest_run": "Our DFT code, PBE0 single point (4 atoms, 7×7×7 k-mesh, spin-polarised): 71 s on 16 vCPUs (AMD EPYC)"}, {"method": "r²SCAN0", "program": "our DFT code", "values": {"volume": 16.38, "a": 6.399}, "vCPU_hours": 0.65, "longest_run": "Our DFT code, r²SCAN0 single point (4 atoms, 7×7×7 k-mesh, spin-polarised): 50 s on 16 vCPUs (Intel Xeon)"}, {"method": "r²SCANh", "program": "our DFT code", "values": {"volume": 16.48, "a": 6.413}, "vCPU_hours": 0.69, "longest_run": "Our DFT code, r²SCANh single point (4 atoms, 7×7×7 k-mesh, spin-polarised): 50 s on 16 vCPUs (Intel Xeon)"}]}}